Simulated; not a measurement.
{"formula": "Sr2OI2", "space_group": "Ibam", "property": "electronic permittivity and Born charges", "method": {"name": "HSE06 perturbation theory, with the ions held, on the structure from r²SCAN+rVV10", "program": "dft", "known_error": "In our tests of HSE06 on 19 crystals without moments, the electronic permittivity was typically 2% from the measured one, and at worst 35% too low."}, "notes": ["The indices and the reflectance, at normal incidence, hold well below the gap and above the vibrations, and the polarisability is by Clausius and Mossotti's relation. A single permittivity is a mean over directions, and the single index and the reflectance follow from the mean electronic permittivity. The principal indices are listed lowest first, and the birefringence is their spread.", "Tensors have x along a and y in the plane of a and b, and a Born tensor is that of the atom at its site's listed position, with a row for each direction of the field.", "The structure's stability wasn't tested in HSE06.", "The values leave out spin–orbit coupling.", "The remaining notes are on the crystal's structure and ground state.", "The gap in r²SCAN+rVV10 is typically 20 to 30% too narrow, by our tests.", "With spin–orbit coupling a gap in r²SCAN+rVV10 is usually too narrow, so it needn't be nearer the real one than the gap without."], "structure": {"cell": {"a": 7.379, "b": 13.063, "c": 6.485}, "sites": [["Sr", "8j", 0.1719, 0.0902, 0], ["O", "4a", 0, 0, 0.25], ["I", "8j", 0.1513, 0.3493, 0]], "relaxed_in": "r²SCAN+rVV10", "starting_structure": "a measured one from the Crystallography Open Database"}, "values": {"electronic_permittivity": 3.66, "refractive_index": 1.91, "principal_refractive_indices": [1.904, 1.908, 1.928], "birefringence": 0.024, "reflectance_below_the_gap": 0.098, "electronic_polarisability_Å3_per_formula_unit": 17.5, "electronic_permittivity_tensor": [[3.62, 0, 0], [0, 3.64, 0], [0, 0, 3.72]], "born_charges_e": [{"site": "Sr", "mean": 2.56, "tensor": [[2.49, 0.32, 0], [0.33, 2.55, 0], [0, 0, 2.63]]}, {"site": "O", "mean": -2.58, "tensor": [[-2.63, 0, 0], [0, -2.22, 0], [0, 0, -2.9]]}, {"site": "I", "mean": -1.27, "tensor": [[-1.17, 0.02, 0], [0.03, -1.44, 0], [0, 0, -1.18]]}]}, "ground_state": {"method": "r²SCAN+rVV10", "program": "dft", "energy_above_hull_meV_per_atom": 0, "magnetic_order": "none"}, "run_times": {"this_property": ["HSE06 single point (10 atoms, 12 k-points): 11 s on 16 vCPUs (AMD EPYC).", "HSE06 DFPT permittivity and Born charges with their ground state (10 atoms, 12 k-points, further k-points of its own for the field's response): 54 s on 16 vCPUs (AMD EPYC).", "Together these used 17 vCPU-minutes."]}}